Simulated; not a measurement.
{"title": "On ZnF₂(110), one Zn atom takes 2 N₂H₄", "sort": "ligand addition", "process": "A model of a step in thermal atomic layer etching. Materials and reagents are varied systematically, so this pair needn't be a known or workable etch.", "surface": "ZnF₂(110). The reacting atom is one of the top Zn atoms, chosen for its low coordination. It starts with 5 F as neighbours, of which no F is terminal.", "notation": "Each energy is that of its equation's right side less the left, so it's negative where energy is released. What isn't in square brackets is a gas.", "series": [{"series": "On fluorides and fluorinated surfaces, a metal atom takes 2 N₂H₄", "what_changes": "the surface", "here": "ZnF₂(110)"}, {"series": "On ZnF₂(110), one Zn atom takes 2 of a neutral base", "what_changes": "the ligand", "here": "N₂H₄"}, {"series": "On ZnF₂(110), one Zn atom takes one N₂H₄ after another", "what_changes": "their number", "here": 2}], "method": {"slab": "The slab was cut from the crystal, at r²SCAN+rVV10's lattice, as a stoichiometric and nonpolar one whose ending the learned potential PET-MAD chose. Both its sides were relaxed in r²SCAN+rVV10 before its lowest atoms were held. For this record DFT relaxed all but the 40 held atoms of the slab's 144 (Zn₄₈F₉₆), in a periodic cell of 13.24 by 14.13 Å at 62° (1.65 nm²) that is 30 Å high.", "dft": "Plane-wave PAW DFT in our DFT code, with a cutoff of 570 eV (around which the plane waves fade out), the Γ point alone, Gaussian smearing of 0.02 eV and a dipole correction. Each gas is one molecule in a box, at the same cutoff. Structures were converged on r²SCAN+rVV10's own forces, to 0.03 eV/Å unless a doubt says otherwise, by our optimiser, in which a learned potential only chooses the next point. Each energy is then a single point with a search for lower electronic states, magnetic ones included. The values in HSE06-D3(BJ), rev-vdW-DF2, RPBE and ωB97M-V are such single points on r²SCAN+rVV10's structures, and not those methods' own minima or saddles. RPBE has no dispersion term, so can put a state that dispersion binds, as it does a large adsorbed molecule, far too high.", "search": "Each changed surface was searched with the potential PET-MAD-S 1.6, learned from r²SCAN without spin, with D3(BJ) added, in 192 to 624 relaxations from random starts, short hot dynamics, ligands placed anew and hops of anions. Only forms in which every ligand is whole and bonded to the reacting atom, and no other metal atom has moved by over 1.6 Å, were counted. Those counts include a deeper search, from new starts and with more moves of anions, for the surface with 2 N₂H₄ on its Zn atom and the surface without its Zn atom and 2 F. The vacancy was also searched without the limit on moves. Molecules' shapes and spins were searched with the learned potential OrbMol-v2. DFT relaxed the lowest one or few of each, and its own lowest is given. A lower form may exist.", "crystal": "The bulk crystal is ZnF₂ in the space group P4_2/mnm, relaxed in r²SCAN+rVV10, with a 5×5×7 mesh of k-points."}, "known_errors": ["This sort of step hasn't been checked against measurements on surfaces.", "A search with twice the effort and another seed led DFT to a form of one of the changed surfaces over 0.1 eV lower in 11 of 46 repeated cases (by up to 1.33 eV). Those repeats were made without any deeper search. On halides, slabs with 1.5 to 2.1 times the atoms changed 12 cases' energies by 0.076 eV on average (2.1% of their mean size), and by at most 0.22. VASP, on the same structures and where it found the same total moments, changed 26 cases' energies by 0.035 eV on average (1.3% of their mean size), and by at most 0.18. A finer k-mesh changed 24 cases' energies by 0.007 eV on average (0.2% of their mean size), and by at most 0.08.", "With two or more ligands on the atom, one search alone can miss a far lower form. ", "Molecules and crystals passed our check of the changes between like cases, against measured or tabulated enthalpies, which include the vibrations that these energies lack. r²SCAN+rVV10's mean errors, with their shares of the enthalpies' mean size, were 0.17 eV (5%) for 19 sublimations of halides, 0.10 eV (9%) for 13 gaseous dimers and adducts, 0.31 eV (33%) for 9 gas reactions that each exchange two to four F for Cl (half of it from InF₃ alone) and 0.33 eV (35%) for 4 reactions that form gaseous acetylacetonates. In the first two groups its values mostly lie above the enthalpies. On r²SCAN+rVV10's structures the four shares were 4, 8, 50 and 52% in HSE06-D3(BJ); 11, 10, 39 and 46% in rev-vdW-DF2; 43, 42, 41 and 53% in RPBE; 4, 5, 35 and 24% in ωB97M-V.", "Energies are electronic ones, extrapolated to no smearing, with no zero-point, thermal or entropy terms and no spin–orbit coupling. They hold for this slab and coverage, and the slab's size wasn't varied for this case.", "These are differences between minima. No barrier was calculated, nor any decomposition of the ligands, and each gas is the one written molecule, though some would condense or form larger ones."], "values": [{"quantity": "energy to take up the last ligand", "definition": "[the surface with 1 N₂H₄ on its Zn atom] + N₂H₄ → [the surface with 2 N₂H₄ on its Zn atom]", "eV": {"r²SCAN+rVV10": -0.77, "HSE06-D3(BJ)": -0.66, "rev-vdW-DF2": -0.72, "RPBE": -0.22, "ωB97M-V": -0.73}, "agreement": "The 4 methods with dispersion agree on the sign, and span 0.11 eV, or 14% of r²SCAN+rVV10's value. RPBE, without dispersion, has the same sign as r²SCAN+rVV10."}, {"quantity": "energy for the atom to leave with its ligands", "definition": "[the surface with 2 N₂H₄ on its Zn atom] → [the surface without its Zn atom and 2 F] + ZnF₂(N₂H₄)₂", "eV": {"r²SCAN+rVV10": 4.9, "HSE06-D3(BJ)": 4.31, "rev-vdW-DF2": 4.0, "RPBE": 1.95, "ωB97M-V": 4.72}, "agreement": "The 4 methods with dispersion agree on the sign, and span 0.90 eV, or 18% of r²SCAN+rVV10's value. RPBE, without dispersion, has the same sign as r²SCAN+rVV10."}, {"quantity": "energy for the atom to leave as its plain halide", "definition": "[the starting surface] → [the surface without its Zn atom and 2 F] + ZnF₂", "eV": {"r²SCAN+rVV10": 4.03, "HSE06-D3(BJ)": 3.59, "rev-vdW-DF2": 3.09, "RPBE": 1.83, "ωB97M-V": 3.85}, "agreement": "The 4 methods with dispersion agree on the sign, and span 0.94 eV, or 23% of r²SCAN+rVV10's value. RPBE, without dispersion, has the same sign as r²SCAN+rVV10."}, {"quantity": "energy of the whole removal from this site", "definition": "[the starting surface] + 2 N₂H₄ → [the surface without its Zn atom and 2 F] + ZnF₂(N₂H₄)₂", "eV": {"r²SCAN+rVV10": 1.78, "HSE06-D3(BJ)": 1.54, "rev-vdW-DF2": 1.18, "RPBE": 0.52, "ωB97M-V": 1.74}, "agreement": "The 4 methods with dispersion agree on the sign, and span 0.60 eV, or 34% of r²SCAN+rVV10's value. RPBE, without dispersion, has the same sign as r²SCAN+rVV10."}, {"quantity": "energy of the vacancy's healing", "definition": "[the surface without its Zn atom and 2 F] → [the surface without its Zn atom and 2 F, with its other metal atoms free to change sites]", "eV": {"HSE06-D3(BJ)": -0.65, "rev-vdW-DF2": -0.64, "RPBE": -0.57, "ωB97M-V": -0.68}}, {"quantity": "energy of the whole removal from the bulk crystal", "definition": "[one Zn atom's share of the bulk crystal] + 2 N₂H₄ → ZnF₂(N₂H₄)₂", "eV": {"r²SCAN+rVV10": 0.6, "HSE06-D3(BJ)": 0.53, "rev-vdW-DF2": 0.26, "RPBE": -0.03, "ωB97M-V": 0.62}, "agreement": "The 4 methods with dispersion agree on the sign, and span 0.36 eV, or 60% of r²SCAN+rVV10's value."}], "notes": ["In the search for the surface with 2 N₂H₄ on its Zn atom, the learned potential met a form 0.94 eV below its own lowest, in which a ligand was no longer bonded to the reacting atom, and which DFT didn't calculate. That form was passed over, so the state may be metastable.", "The energies of leaving and removal are to the vacancy at the atom's own site. Adding the energy of healing gives them once its neighbours have moved."], "states": {"about": "All of these are r²SCAN+rVV10's, unless a key names another method. An atom's number is its place in the cell, and a bonded neighbour is any atom within about 1.3 times the sum of the covalent radii. A slab's gap and edges are those of the whole thin slab at its k-points, surface states and underside included, so they aren't the material's own. Where a molecule has no bound empty level, its LUMO is a state of its box. The dipole is the whole cell's, and is positive where its positive end is on top. Numbers differ from state to state. Positions are those of the reacting atom, its ligands and their bonded neighbours, or of the atoms around a vacancy, with the vacuum along +z.", "each": [{"state": "the starting surface", "formula": "Zn₄₈F₉₆", "bonded_neighbours_Å": {"Zn43": "F87 1.96, F100 2.00, F120 2.00, F97 2.00, F123 2.00"}, "bonds_that_tie_it_to_the_surface_Å": {"Zn43": [1.96, 2.0, 2.0, 2.0, 2.0]}, "bader_charges_e": {"Zn43": 1.52}, "gap_eV": {"r²SCAN+rVV10": 3.79, "HSE06-D3(BJ)": 5.55}, "band_edges_from_the_vacuum_eV": {"r²SCAN+rVV10": {"highest_filled": -8.34, "lowest_empty": -4.55}, "HSE06-D3(BJ)": {"highest_filled": -9.63, "lowest_empty": -4.08}}, "dipole_e_Å": -0.05, "positions_Å": "Zn43 9.98 6.24 13.81; F87 9.83 6.24 11.85; F97 11.22 4.68 13.87; F100 11.22 7.80 13.88; F120 8.77 4.68 14.12; F123 8.77 7.80 14.12"}, {"state": "the surface with 1 N₂H₄ on its Zn atom", "formula": "Zn₄₈N₂H₄F₉₆", "other_starts_relaxed_by_dft_lie_higher_by_eV": [0.63, 0.66], "bonded_neighbours_Å": {"Zn43": "F87 2.01, F100 2.03, F97 2.04, F120 2.07, F123 2.09, N145 2.11"}, "bonds_that_tie_it_to_the_surface_Å": {"Zn43": [2.01, 2.03, 2.04, 2.07, 2.09]}, "ligands'_bonds_to_metal_atoms_Å": ["N₂H₄: N145–Zn43 2.11, N146–Zn44 2.11"], "rise_from_its_starting_place_Å": 0.06, "bader_charges_e": {"Zn43": 1.48, "N145": -0.74, "sum over the ligands": 0.24}, "gap_eV": {"r²SCAN+rVV10": 3.81, "HSE06-D3(BJ)": 5.57}, "dipole_e_Å": 0.84}, {"state": "the surface with 2 N₂H₄ on its Zn atom", "formula": "Zn₄₈N₄H₈F₉₆", "other_starts_relaxed_by_dft_lie_higher_by_eV": [0.7, 0.77, 0.87, 0.98], "bonded_neighbours_Å": {"Zn43": "F120 2.00, F100 2.05, F123 2.20, F97 2.20, N145 2.22, N151 2.22"}, "bonds_that_tie_it_to_the_surface_Å": {"Zn43": [2.0, 2.05, 2.2, 2.2]}, "ligands'_bonds_to_metal_atoms_Å": ["N₂H₄: N145–Zn43 2.22", "N₂H₄: N151–Zn43 2.22, N152–Zn42 2.05"], "rise_from_its_starting_place_Å": 0.67, "bader_charges_e": {"Zn43": 1.45, "N145": -0.75, "N151": -0.75, "sum over the ligands": 0.33}, "gap_eV": {"r²SCAN+rVV10": 3.6, "HSE06-D3(BJ)": 4.93}, "band_edges_from_the_vacuum_eV": {"r²SCAN+rVV10": {"highest_filled": -6.74, "lowest_empty": -3.14}, "HSE06-D3(BJ)": {"highest_filled": -7.59, "lowest_empty": -2.66}}, "dipole_e_Å": 1.29, "positions_Å": "Zn42 10.05 3.15 13.84; Zn43 9.92 6.23 14.47; F97 11.26 4.75 13.53; F100 11.14 7.84 14.15; F120 8.69 4.77 13.90; F123 8.66 7.87 13.72; N145 9.15 7.27 16.27; N146 8.53 6.38 17.23; H147 8.50 8.02 16.00; H148 9.95 7.71 16.72; H149 8.16 6.94 17.99; H150 7.72 6.02 16.73; N151 10.62 4.84 16.06; N152 10.09 3.51 15.86; H153 11.64 4.78 15.97; H154 10.36 5.17 16.99; H155 10.58 2.84 16.45; H156 9.10 3.53 16.13"}, {"state": "N₂H₄", "formula": "N₂H₄", "other_starts_relaxed_by_dft_lie_higher_by_eV": [0.12]}, {"state": "the surface without its Zn atom and 2 F", "formula": "Zn₄₇F₉₄", "other_starts_relaxed_by_dft_lie_higher_by_eV": [0.1, 0.11], "bonded_neighbours_Å": {"F86": "Zn15 1.92, Zn17 1.93", "F96": "Zn42 1.90, Zn22 1.92", "F99": "Zn24 1.90, Zn43 1.91", "F119": "Zn42 1.91, Zn36 1.92", "Zn43": "F128 1.88, F99 1.91, F90 1.99, F124 2.08, F102 2.10", "Zn36": "F131 1.91, F119 1.92, F121 1.96, F118 2.06, F120 2.14", "Zn38": "F128 1.93, F132 1.93, F131 1.95, F123 2.15, F122 2.17, F121 2.22", "Zn22": "F127 1.92, F96 1.92, F97 1.97, F94 2.00, F95 2.18"}, "gap_eV": {"r²SCAN+rVV10": 3.79, "HSE06-D3(BJ)": 5.56}, "dipole_e_Å": 0.13, "positions_Å": "Zn22 13.20 4.50 13.74; Zn36 6.74 4.86 13.82; Zn38 6.72 7.88 14.09; Zn43 10.00 9.27 13.84; F86 9.79 6.23 11.87; F96 11.29 4.52 13.95; F99 11.41 7.98 13.91; F119 8.34 4.06 14.52"}, {"state": "ZnF₂(N₂H₄)₂", "formula": "ZnN₄H₈F₂", "other_starts_relaxed_by_dft_lie_higher_by_eV": [0.05], "bonded_neighbours_Å": {"Zn1": "F3 1.82, F2 1.82, N4 2.13, N10 2.13"}, "bader_charges_e": {"Zn1": 1.35, "F2": -0.77, "F3": -0.77, "N4": -0.75, "N10": -0.74}, "homo_lumo_gap_eV": {"r²SCAN+rVV10": 5.81, "HSE06-D3(BJ)": 6.67}, "positions_Å": "Zn1 8.40 7.51 9.09; F2 7.98 7.54 10.86; F3 8.73 6.47 7.63; N4 7.16 8.88 8.04; N5 7.87 9.04 6.80; H6 7.17 9.77 8.53; H7 6.20 8.58 7.92; H8 8.18 8.10 6.55; H9 7.24 9.38 6.08; N10 9.90 9.02 9.25; N11 9.29 9.96 10.15; H12 10.81 8.69 9.56; H13 10.00 9.46 8.34; H14 8.84 9.38 10.86; H15 9.99 10.54 10.58"}, {"state": "ZnF₂", "formula": "ZnF₂", "bonded_neighbours_Å": {"Zn1": "F3 1.71, F2 1.71"}, "bader_charges_e": {"Zn1": 1.36, "F3": -0.68}}, {"state": "the surface without its Zn atom and 2 F, with its other metal atoms free to change sites", "formula": "Zn₄₇F₉₄", "other_starts_relaxed_by_dft_lie_higher_by_eV": [0.11], "bonded_neighbours_Å": {"Zn38": "F122 1.93, F86 1.97, F96 2.01, F120 2.03, F131 2.03", "F86": "Zn38 1.97, Zn15 2.03, Zn17 2.03", "F96": "Zn42 1.98, Zn38 2.01, Zn22 2.12", "F120": "Zn24 2.03, Zn43 2.03, Zn38 2.03", "Zn43": "F122 1.93, F90 1.97, F101 2.01, F120 2.03, F123 2.03", "Zn42": "F82 1.96, F96 1.98, F115 2.00, F93 2.01, F131 2.02", "Zn24": "F128 1.94, F127 1.94, F120 2.03, F98 2.03, F99 2.14, F97 2.14", "Zn36": "F119 1.88, F130 1.91, F117 2.01, F118 2.07, F131 2.07"}, "gap_eV": {"r²SCAN+rVV10": 3.79, "HSE06-D3(BJ)": 5.55}, "dipole_e_Å": 0.3}]}, "run_times": ["r²SCAN+rVV10 relaxation in our DFT code, with the learned potential PET-MAD choosing the steps, 14 runs (141 to 156 atoms): 34 to 245 s each on 16 vCPUs (AMD EPYC, Intel Xeon).", "r²SCAN+rVV10 single point in our DFT code, with a search for lower electronic states, 14 runs (141 to 156 atoms): 64 to 233 s each on 16 vCPUs (AMD EPYC, Intel Xeon, Intel Xeon 6975P-C).", "search for low forms with the learned potential PET-MAD and D3(BJ), 6 runs (141 to 156 atoms): 2,322 to 4,785 s each on 16 vCPUs (AMD EPYC, Intel Xeon).", "search for low forms with the learned potential PET-MAD and D3(BJ), 2 runs (141 to 144 atoms): 1,988 to 2,667 s each on 32 vCPUs (AMD EPYC, Intel Xeon).", "rev-vdW-DF2 single point in our DFT code, with a search for lower electronic states, 5 runs (141 to 156 atoms): 45 to 187 s each on 16 vCPUs (AMD EPYC, Intel Xeon).", "RPBE single point in our DFT code, with a search for lower electronic states, 5 runs (141 to 156 atoms): 33 to 97 s each on 16 vCPUs (AMD EPYC, AMD EPYC 9755, Intel Xeon).", "HSE06-D3(BJ) single point in our DFT code, with a search for lower electronic states, 2 runs (141 to 144 atoms): 16 to 18 s each on one H200.", "ωB97M-V single point in our DFT code, with a search for lower electronic states, 2 runs (141 to 144 atoms): 42 to 44 s each on one H200.", "HSE06-D3(BJ) single point in our DFT code, with a search for lower electronic states, 3 runs (141 to 156 atoms): 18 to 22 s each on one H100.", "ωB97M-V single point in our DFT code, with a search for lower electronic states, 3 runs (141 to 156 atoms): 42 to 49 s each on one H100.", "search for a molecule's low forms with the learned potential OrbMol-v2, 3 runs (3 to 15 atoms): 10 to 60 s each on 8 vCPUs (AMD EPYC).", "r²SCAN+rVV10 relaxation of a molecule in our DFT code, with the learned potential OrbMol-v2 choosing the steps, 5 runs (3 to 15 atoms): 16 to 40 s each on 16 vCPUs (AMD EPYC, Intel Xeon).", "r²SCAN+rVV10 single point of a molecule in our DFT code, with a search for lower electronic states, 5 runs (3 to 15 atoms): 27 to 137 s each on 8 vCPUs (AMD EPYC, Intel Xeon).", "rev-vdW-DF2 single point of a molecule in our DFT code, with a search for lower electronic states, 3 runs (3 to 15 atoms): 16 to 82 s each on 8 vCPUs (AMD EPYC, Intel Xeon).", "RPBE single point of a molecule in our DFT code, with a search for lower electronic states, 3 runs (3 to 15 atoms): 10 to 52 s each on 8 vCPUs (AMD EPYC, Intel Xeon).", "HSE06-D3(BJ) single point of a molecule in our DFT code, with a search for lower electronic states, 2 runs (3 to 6 atoms): 21 to 22 s each on 8 vCPUs (AMD EPYC).", "ωB97M-V single point of a molecule in our DFT code, with a search for lower electronic states, 2 runs (3 to 6 atoms): 60 to 74 s each on 8 vCPUs (AMD EPYC).", "HSE06-D3(BJ) single point of a molecule in our DFT code, with a search for lower electronic states (15 atoms): 94 s on 16 vCPUs (Intel Xeon).", "ωB97M-V single point of a molecule in our DFT code, with a search for lower electronic states (15 atoms): 141 s on 16 vCPUs (Intel Xeon).", "r²SCAN+rVV10 single point of the bulk crystal in our DFT code, with a search for lower electronic states (6 atoms): 3 s on 16 vCPUs (AMD EPYC).", "rev-vdW-DF2 single point of the bulk crystal in our DFT code, with a search for lower electronic states (6 atoms): 4 s on 16 vCPUs (AMD EPYC).", "RPBE single point of the bulk crystal in our DFT code, with a search for lower electronic states (6 atoms): 3 s on 16 vCPUs (AMD EPYC).", "HSE06-D3(BJ) single point of the bulk crystal in our DFT code, with a search for lower electronic states (6 atoms): 47 s on 16 vCPUs (AMD EPYC).", "ωB97M-V single point of the bulk crystal in our DFT code, with a search for lower electronic states (6 atoms): 15 s on one H200."]}